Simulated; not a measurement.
{"formula": "Eu(NH3)2Cl2", "space_group": "C2/m", "property": "Mössbauer parameters", "of": {"nucleus": "151Eu"}, "method": {"name": "r²SCAN+rVV10", "program": "dft", "known_error": "In our tests its isomer shifts missed 26 measured ones by 1.3 mm/s on average, of a range of 14."}, "notes": ["The parameters are for atoms at rest. Velocities are for the γ ray of 21.54 keV. The coupling is eQVzz, for the ground level's tabulated quadrupole moment Q of +903 mb (Stone, IAEA, INDC(NDS)-0833, 2021).", "The isomer shift is against EuF₃, from the density at the nucleus by a straight line that is fitted to the measured shifts of 26 sites. It spreads the shifts of Eu(II) about half as widely again as they are measured. For Eu(III) it has held only in oxides and a fluoride. Beside Cl and Br, r²SCAN left that ion partly divalent, and its shift 4 mm/s too low. We haven't compared this nucleus's calculated couplings with measured ones.", "Spin–orbit coupling is left out, which can move the gradients at and beside Eu. In our tests it moved some heavy elements' by next to nothing, and Bi's in Bi₂Se₃ by over half.", "The gradients are those of the magnetic state, whose order, uneven filling of the orbitals or slight distortion can give a site a gradient or an asymmetry that the structure's symmetry forbids.", "The remaining notes are on the crystal's structure and ground state.", "r²SCAN can make the volume of a compound of divalent Eu 5% too small.", "r²SCAN puts europium's filled 4f states too high, so the real gap may be much wider than r²SCAN's.", "r²SCAN+rVV10 can choose the wrong magnetic order, or give one to a crystal that really has none."], "caution": "The crystal's structure or ground state is in some doubt; see the notes after the results.", "values": {"sites": {"Eu": {"isomer_shift_mm_per_s": -13.5, "quadrupole_coupling_mm_per_s": -16.5, "Vzz_1e21_V_per_m2": -13.1, "asymmetry": 0.55, "Vzz_axis": "towards a neighbouring N"}}}, "structure": {"cell": {"a": 12.987, "b": 4.271, "c": 5.964, "beta": 94.34}, "sites": [["Eu", "2a", 0, 0, 0], ["N", "4i", 0.1394, 0, 0.3446], ["H", "4i", 0.2119, 0, 0.2899], ["H", "8j", 0.135, 0.1886, 0.448], ["Cl", "4i", 0.3924, 0, 0.2002]], "relaxed_in": "r²SCAN+rVV10", "starting_structure": "a guess, made by putting other elements into another crystal's structure, and relaxing or resizing it with learned potentials"}, "ground_state": {"method": "r²SCAN+rVV10", "program": "dft", "energy_above_hull_meV_per_atom": 0, "magnetic_order": "ferromagnetic", "kind_of_order_is_decided_in_this_method": false}, "notes_on_the_results": {"notes": ["No hyperfine field is given, since in our tests at Eu and Gd its contact part was 3 to 8 times the whole measured field.", "The remaining notes are on the crystal's structure and ground state.", "The crystal's relaxation began in space group P-1 with 11 atoms in the primitive cell, and ended within 0.03 Å of the higher symmetry of space group C2/m.", "The magnetic order is undecided, since the lowest states are too close to rank with confidence.", "The gap depends on the order: in r²SCAN+rVV10 and on the same k-points, another state, with opposed spins and no net moment, has a gap that is 0.07 eV wider."]}, "run_times": {"this_property": ["r²SCAN+rVV10 single point with electric field gradients (11 atoms, 288 k-points, spin-polarised): 36 s on 16 vCPUs (Intel Xeon)."]}}